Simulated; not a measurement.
{"formula": "Sr4SnS5", "space_group": "I4", "property": "effective masses", "method": {"name": "r²SCAN+rVV10 without spin–orbit coupling or phonons, as the bare bands' conductivity masses, averaged over each edge's carriers at 300 K", "program": "The DFT code and BoltzTraP2 26.3.1", "known_error": "In our tests against HSE06 with spin–orbit coupling, r²SCAN's mean masses were 8% off for the electrons of 12 semiconductors and 13% off for the holes of nine, which were mostly too light."}, "notes": ["A carrier's mass is the harmonic mean over directions.", "The distance to the next band is the least at one k-point, among the states within 0.1 eV of the edge.", "Coordinates of k are in the reciprocal axes of the conventional cell.", "The remaining notes are on the crystal's structure and ground state.", "The gap in r²SCAN+rVV10 is typically 20 to 30% too narrow, by our tests."], "structure": {"cell": {"a": 9.461, "c": 6.015}, "sites": [["Sr", "8c", 0.1014, 0.2993, 0], ["Sn", "2a", 0, 0, 0.4887], ["S", "2a", 0, 0, 0.0578], ["S", "8c", 0.0999, 0.3, 0.4983]], "relaxed_in": "r²SCAN+rVV10", "starting_structure": "a calculated one from the Alexandria database"}, "values": {"electron_mass_mₑ": 0.46, "electron_masses_by_direction_mₑ": {"in the ab plane": 0.42, "along c": 0.56}, "electron_density_of_states_mass_mₑ": 0.79, "effective_density_of_conduction_states_at_300_K_per_cm3": 1.8e+19, "conduction_bottom_at": "zone-boundary point k = (1, 0, 0)", "distance_to_the_next_conduction_band_eV": 0.49, "hole_mass_mₑ": 0.65, "hole_masses_by_direction_mₑ": {"in the ab plane": 12, "along c": 0.23}, "hole_density_of_states_mass_mₑ": 4.4, "effective_density_of_valence_states_at_300_K_per_cm3": 2.3e+20, "valence_top_at": "zone-boundary point k = (0.5, 0.5, 0.5)", "distance_to_the_next_valence_band_eV": 1.4}, "ground_state": {"method": "r²SCAN+rVV10", "program": "dft", "energy_above_hull_meV_per_atom": 24, "magnetic_order": "none"}, "run_times": {"this_property": ["r²SCAN+rVV10 single point with band energies (10 atoms, 32 k-points, bands at 31 k-points): 17 s on 4 vCPUs (AMD EPYC).", "r²SCAN+rVV10 single point with band energies, 5 runs (10 atoms, 32 k-points): from 14 s (bands at 262 k-points) to 18 s (bands at 183 k-points) on 16 vCPUs (AMD EPYC), summing to 76 s.", "BoltzTraP2, band interpolation and Boltzmann transport (10 atoms, 2 bands, 702 irreducible k-points): 13 s on 4 vCPUs (Intel Xeon).", "Together these used 22 vCPU-minutes."]}}